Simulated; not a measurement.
{"defect": "a vacancy of O", "place": "0.8 Å into the amorphous SiO₂ from interface 3, the second interface of SiO₂ with HfO₂", "stack": "HfO₂/SiO₂ on Si(001)", "series": ["the O vacancy in a stack of HfO₂/SiO₂ on Si(001), by its depth at interface 3, the second interface of SiO₂ with HfO₂"], "model": "The clean cell has 289 atoms and is 10.9 × 10.9 Å in the plane. It repeats 16 Å of Si, 6 Å of amorphous SiO₂, 10 Å of amorphous HfO₂ and 6 Å of amorphous SiO₂, with no vacuum. The cell is a periodic stack of 16 Å of Si(001), at its own r²SCAN lattice in the plane, and 10 Å of amorphous HfO₂, of about 9.5 g/cm³, with 6 Å of amorphous SiO₂ between them on each side. The channel's two faces have 24 Si–O and 4 Si–H bonds, and 2 Si–Si between their own atoms. The film has just enough oxygen to close every shell. The learned potentials NEP89 and PET-MAD melted the film and cooled it over about 160 ps, with restraints that kept the faces' chosen bonds, the layers and a small dipole, and kept it from crystallising. It was chosen from several such quenches for a clean gap and a weak field in the channel, in r²SCAN. r²SCAN made and undid 24 defects in it, to let it settle, and relaxed its atoms and its period. A real interface has many local structures, and this is only one model.", "method": "Plane-wave PAW DFT in our DFT code, with waves that fade out about a cutoff of 510 eV and end at 561, the one k-point (¼, ¼, ¼) and 0.01 eV of Gaussian smearing. The meta-GGA r²SCAN and the screened hybrid HSE06 each relaxed all the atoms, at a fixed lattice. The learned potential PET-MAD, which knows no charge, relaxed 42 starts near this site and proposed 10 forms. Rough neutral single points, and then the relaxed states' orbitals, suggested which charges could be stable with the Fermi level between about -1.6 and 2.7 eV on HSE06's scale below. No charge past ±4 was tried, nor past ±2 in a cell that differs from the clean one only by an O atom or an added H. r²SCAN relaxed the likeliest forms, and some that were built by rule, with the charge +2, +1 or 0. In each charge that it held, it also relaxed any new form among the lowest two that another learned potential found from those forms and 32 or more distortions. That search had two rounds, whose starts and forms are counted together, repeats included. The second had more and other distortions, and handed up to twice as many forms to r²SCAN. HSE06 relaxed the lowest of them and further starts, with the charge +2, +1 or 0. Each charge's lowest state was then solved again, in every functional, with a free spin and a search for lower electronic states. A charge counts only if it stays at the defect. Its periodic images are removed by this study's own solution of Komsa and Pasquarello's model, with a Gaussian charge and a fitted dipole between layers of calculated permittivity, lined up at the far atoms. As a check, HSE06 relaxed each state again in a cell of twice the area, without that search. A layer's band edges are calculated apart, in the same functional on a k-mesh, and lined up by the potential at its inner atoms. They are the bulk material's, and lack a thin layer's confinement, though a monolayer's are those of the lone sheet. A crystal's have r²SCAN's shift from spin–orbit coupling, which nothing else has, and a glass's lie in the tails of its bands. No energy has vibrations or temperature.", "known_errors": "Against 10 measured levels of dangling bonds at Si and SiC under SiO₂, HSE06 was 0.58 eV off on average (28% of the gap). That failed our check, as it did no better between like cases than predicting no change. On Si its +1/0 levels were on average 0.31 eV too low (28%), and its 0/−1 levels 0.13 eV too high (12%). On SiC those of a C adatom over a second-layer C, which may not be the measured centre, were 2.01 eV too high (62%). Against 46 measured levels of main-group defects in bulk crystals, placed in the middle of such stacks' channels, HSE06 gave a value for 43, and was 0.13 eV off on average (7% of the gap). That missed our marks, but beat predicting no change between like cases. Against 24 measured levels of transition metals placed likewise, HSE06 was 0.18 eV off on average (13% of the gap). That passed our check. Against 9 measured levels in insulators, which are less surely assigned, HSE06 gave a value for 7, and was 0.54 eV off on average (8% of the insulator's calculated gap), mostly too low. That missed our marks, but beat predicting no change between like cases. Against 36 measured valence offsets at insulators, HSE06 was 0.73 eV off on average (36% of their size), mostly too low. That missed our marks, but beat predicting no change between like cases. HSE06's isotropic hyperfine couplings were a median of 22% from 9 measured ones. That missed our marks, but beat predicting no change between like cases. This stack's HSE06 barrier for holes from Si into amorphous SiO₂, as a mean over its interfaces, is 0.61 eV (14%) under the median of 4 laboratories' measurements. This stack's HSE06 barrier for holes from amorphous HfO₂ into amorphous SiO₂, as a mean over its interfaces, is 0.54 eV (53%) under the median of 2 laboratories' measurements. This stack's HSE06 barrier for electrons from the valence edge of Si into amorphous SiO₂, as a mean over its interfaces, is 0.63 eV (15%) under the median of 2 laboratories' measurements. A 4×4 k-mesh moved r²SCAN's formation energies of seven defects by up to 0.03 eV (about 1%) in a stack on Si that is 12 Å wide, and a Si vacancy's by 0.18 eV (about 5%) in one of 11 Å. The search for forms had one round unless the method says two, and it can miss a lower one, above all in a glass. After one round, a harder search put some charge over 0.1 eV lower in r²SCAN in 18 of 70 random defects, by 0.55 eV on average (19% of those formation energies) and up to 1.3. After two, a third round did so in 8 of 50 others, by 0.47 eV on average (23% of those formation energies) and up to 1.0. A state with fewer than two unpaired electrons had our DFT code's light search for lower electronic states, and its standard one lowered none of 180 such states. In 139 defects, VASP's r²SCAN levels on the same structures differed by 0.02 eV on average (0.8% of the first layer's HSE06 gap).", "notes": ["In HSE06's charge 0 a neighbouring O has moved into the vacant site and left its own, which makes another defect. So a level between such a charge and another joins two different defects.", "A cell of twice the area moves HSE06's energy of charge +2 by -0.23 eV and 0 by -0.19 eV, so the values aren't converged to better than that.", "The defect may have further levels in its own layer's wider gap, since a charge whose orbital lies in the bands of Si can't be kept on it here.", "At a level outside the gap of Si, one of the two charges would in time give its carrier to those bands. It stays at the defect here, since this thin cell's gap is wider or its own atoms hold it."], "conventions": "Edges, levels and orbitals count from each functional's own valence edge of Si, where that layer comes nearest to the defect. A formation energy has the Fermi level there, and exchanges atoms with O₂ molecules. Atoms keep their numbers in the clean stack. The near atoms' places count from the defect's centre, with z across the layers. Each is at its periodic image nearest that, so a bond may cross the cell's edge. An IAO charge is an atom's charge in our DFT code's intrinsic atomic orbitals. A distortion includes any shift of whole layers against each other, which so small a cell can exaggerate.", "the_site_in_the_clean_stack_in_HSE06": {"atoms": [{"atom": "O145", "bonds_angstrom": ["Si 1.654", "Hf 2.112", "Hf 2.397"], "bond_angles_degrees": [90.4, 109.1, 159.6], "iao_charge": -0.86}], "distances_between_its_neighbours_angstrom": [3.08, 3.21, 3.99]}, "band_edges_eV": {"HSE06": {"Si": {"valence": 0.0, "conduction": 1.13}, "amorphous HfO₂": {"valence": -3.22, "conduction": 2.34}, "amorphous SiO₂": {"valence": -3.85, "conduction": 3.63}}, "HISS": {"Si": {"valence": 0.0, "conduction": 1.41}, "amorphous HfO₂": {"valence": -3.63, "conduction": 2.73}, "amorphous SiO₂": {"valence": -4.37, "conduction": 4.18}}, "TASK": {"Si": {"valence": 0.0, "conduction": 1.0}, "amorphous HfO₂": {"valence": -2.97, "conduction": 2.35}, "amorphous SiO₂": {"valence": -3.62, "conduction": 4.88}}, "r²SCAN": {"Si": {"valence": 0.0, "conduction": 0.76}, "amorphous HfO₂": {"valence": -2.72, "conduction": 1.73}, "amorphous SiO₂": {"valence": -3.26, "conduction": 3.1}}, "G₀W₀ from HSE06, in the bulk crystal, on HSE06's scale, with no like correction to the defect's levels": {"known_error": "G₀W₀'s edges aren't shown to be better than the hybrids'. It has no vertex terms or vibrations, its gap of Si is 1.41 eV, or 26% over the 1.12 measured at room temperature, and a start from r²SCAN made seven crystals' gaps 6 to 15% narrower.", "Si": {"valence": -0.55, "conduction": 0.86}}}, "lowest held charges as the Fermi level rises through the gap of Si": {"HSE06": ["0"], "HISS": ["+2", "0"], "TASK": ["0"], "r²SCAN": ["0"]}, "charge_transition_levels": [{"charges": "+2/+1", "eV": {"HSE06": 0.51, "HISS": 0.61, "TASK": 0.3, "r²SCAN": 0.21}, "against Si": {"in the gap": ["HSE06", "HISS", "TASK", "r²SCAN"]}, "in_HSE06": {"both_charges_can_be_the_lowest": false, "mass_weighted_distortion_angstrom_root_u": 6.1, "note": "The two charges differ in their bonds, so the distortion and any relaxation energy include that rebonding, which may have a barrier.", "from the edges of Si, eV": {"over_valence": 0.51, "under_conduction": 0.62}, "from the edges of amorphous HfO₂, eV": {"over_valence": 3.72, "under_conduction": 1.83}, "from the edges of amorphous SiO₂, eV": {"over_valence": 4.35, "under_conduction": 3.12}, "at the fixed atoms of charge +2": {"vertical_level_eV": 1.71, "relaxation_energy_eV": 1.2}, "eV in a cell of twice the area": 0.81}}, {"charges": "+2/0", "eV": {"HSE06": -0.14, "HISS": 0.03, "TASK": -0.37, "r²SCAN": -0.45}, "against Si": {"under the valence edge": ["HSE06", "TASK", "r²SCAN"], "in the gap": ["HISS"]}, "in_HSE06": {"both_charges_can_be_the_lowest": true, "mass_weighted_distortion_angstrom_root_u": 11.2, "note": "The two charges differ in their bonds, so the distortion and any relaxation energy include that rebonding, which may have a barrier.", "from the edges of Si, eV": {"over_valence": -0.14, "under_conduction": 1.26}, "from the edges of amorphous HfO₂, eV": {"over_valence": 3.08, "under_conduction": 2.47}, "from the edges of amorphous SiO₂, eV": {"over_valence": 3.71, "under_conduction": 3.76}, "eV in a cell of twice the area": -0.11}}, {"charges": "+1/0", "eV": {"HSE06": -0.78, "HISS": -0.55, "TASK": -1.03, "r²SCAN": -1.11}, "against Si": {"under the valence edge": ["HSE06", "HISS", "TASK", "r²SCAN"]}, "in_HSE06": {"both_charges_can_be_the_lowest": false, "mass_weighted_distortion_angstrom_root_u": 11.5, "note": "The two charges differ in their bonds, so the distortion and any relaxation energy include that rebonding, which may have a barrier.", "from the edges of Si, eV": {"over_valence": -0.78, "under_conduction": 1.91}, "from the edges of amorphous HfO₂, eV": {"over_valence": 2.44, "under_conduction": 3.12}, "from the edges of amorphous SiO₂, eV": {"over_valence": 3.07, "under_conduction": 4.41}, "eV in a cell of twice the area": -1.04}}], "U = E(q+1) + E(q−1) − 2E(q), in eV, by q": {"+1": {"HSE06": -1.29, "HISS": -1.16, "TASK": -1.32, "r²SCAN": -1.32}}, "charge_states": [{"charge": "+2", "formation_energy_eV": {"HSE06": 5.47, "HISS": 5.52, "r²SCAN": 6.32}, "in_HSE06": {"net_spin_moment_mu_B": 0, "atoms": [{"atom": "Si198", "bonds_angstrom": {"O280": 1.57, "O223": 1.576, "O162": 1.69, "O192": 1.742}, "bond_angles_degrees": [87.3, 111.5, 111.8, 113.4, 113.6, 116.7], "iao_charge": 1.79, "iao_charge_in_the_clean_stack": 1.77}, {"atom": "Hf266", "bonds_angstrom": {"O155": 1.939, "O187": 1.964, "O184": 1.99, "O219": 2.091, "O192": 2.229}, "iao_charge": 1.68, "iao_charge_in_the_clean_stack": 1.65}, {"atom": "Hf278", "bonds_angstrom": {"O157": 1.949, "O226": 2.052, "O235": 2.063, "O184": 2.089, "O191": 2.132, "O186": 2.142}, "iao_charge": 1.58, "iao_charge_in_the_clean_stack": 1.61}, {"atom": "O162", "bonds_angstrom": {"Si166": 1.642, "Si198": 1.69}, "bond_angles_degrees": [93.7], "iao_charge": -0.93, "iao_charge_in_the_clean_stack": -0.86}, {"atom": "Hf170", "bonds_angstrom": {"O171": 1.958, "O207": 2.03, "O184": 2.059, "O248": 2.119, "O186": 2.133}, "iao_charge": 1.67, "iao_charge_in_the_clean_stack": 1.63}], "distances_across_the_defect_angstrom": {"Hf266–Hf278": 3.54, "Si198–Hf266": 3.84, "Si198–Hf278": 5.2}, "new_bonds_angstrom": {"Hf126–O207": 2.6, "O162–Si198": 1.69}, "broken_bonds_angstrom": {"O162–Hf170": 2.95}, "largest_move_of_a_host_atom_angstrom": {"within 5 Å": 0.97, "beyond": 0.39}, "localised_orbitals": [{"eV": 1.5, "spin": "both", "filling": 0.0, "share_on_the_near_atoms": 0.76, "largest_shares": {"Hf266": 0.28, "Hf278": 0.17, "O184": 0.1, "Hf170": 0.07}}], "included_correction_for_periodic_images_eV": -0.2, "near_atoms_angstrom": {"O192": [1.41, 1.46, -0.2], "Hf266": [-0.68, 2.2, 0.0], "O157": [-1.93, -0.7, 1.34], "O155": [-0.97, 1.61, 1.82], "Hf278": [-2.43, -0.83, -0.54], "Si198": [2.62, 0.24, 0.1], "O280": [2.37, -1.04, -0.77], "O184": [-2.33, 1.26, -0.62], "O209": [0.66, -2.64, 0.9], "O235": [-1.28, -2.5, -0.9], "Si203": [-2.03, 0.51, 2.44], "O223": [2.83, -0.07, 1.63], "O226": [-1.95, -0.76, -2.53], "O219": [-0.39, 2.6, -2.04], "Si181": [0.03, -3.31, -0.42], "Si166": [2.63, 2.43, -0.96], "O159": [1.04, -3.43, -1.69], "O162": [3.76, 1.34, -0.48], "O187": [-1.61, 3.92, -0.19], "O186": [-4.45, -0.14, -0.35], "O191": [-3.78, -2.29, -1.29], "Hf170": [-4.26, 1.93, -0.85], "O207": [-3.64, 3.41, -2.09], "O171": [-4.57, 2.81, 0.87], "O248": [-4.73, 1.12, -2.75]}}, "change of HSE06's formation energy in a cell of twice the area, eV": -0.23, "higher_forms_without_the_electronic_search": {"HSE06": [{"eV_higher": 0.08, "net_spin_moment_mu_B": 0, "new_bonds_angstrom": {"O157–Hf266": 2.38, "O162–Si198": 1.71}}], "r²SCAN": [{"eV_higher": 0.09, "net_spin_moment_mu_B": 0, "new_bonds_angstrom": {"O157–Hf266": 2.41, "O162–Si198": 1.72}}, {"eV_higher": 0.16, "net_spin_moment_mu_B": 0, "new_bonds_angstrom": {"O124–Hf150": 2.78, "O157–Hf266": 2.38, "O162–Si198": 1.64, "O178–Si198": 1.74}, "broken_bonds_angstrom": {"Hf150–O178": 3.93, "O162–Hf170": 2.92, "O192–Si198": 2.99, "Hf250–O258": 3.77}}]}}, {"charge": "+1", "formation_energy_eV": {"HSE06": 5.98, "HISS": 6.14, "r²SCAN": 6.53}, "in_HSE06": {"net_spin_moment_mu_B": 1, "atoms": [{"atom": "Si198", "bonds_angstrom": {"O280": 1.566, "O223": 1.579, "O162": 1.714, "O192": 1.72}, "bond_angles_degrees": [87.0, 111.2, 112.4, 112.7, 113.8, 117.3], "iao_charge": 1.8, "iao_charge_in_the_clean_stack": 1.77}, {"atom": "Hf266", "bonds_angstrom": {"O155": 1.953, "O184": 2.025, "O187": 2.099, "O219": 2.128, "O192": 2.248}, "iao_charge": 1.44, "iao_charge_in_the_clean_stack": 1.65}, {"atom": "Hf278", "bonds_angstrom": {"O157": 1.96, "O184": 2.084, "O226": 2.092, "O235": 2.12, "O186": 2.209, "O191": 2.224}, "iao_charge": 1.43, "iao_charge_in_the_clean_stack": 1.61}], "distances_across_the_defect_angstrom": {"Hf266–Hf278": 3.19, "Si198–Hf266": 3.79, "Si198–Hf278": 5.18}, "new_bonds_angstrom": {"O162–Si198": 1.71}, "largest_move_of_a_host_atom_angstrom": {"within 5 Å": 1.06, "beyond": 0.33}, "hirshfeld_spins": {"Hf266": 0.45, "Hf278": 0.32}, "hyperfine_couplings_MHz": [{"atom": "Hf266", "isotope": "Hf-177", "isotropic": 323.2, "principal_values": [307.2, 316.6, 345.9]}, {"atom": "Hf278", "isotope": "Hf-177", "isotropic": 167.7, "principal_values": [154.6, 158.7, 189.8]}, {"atom": "Hf170", "isotope": "Hf-177", "isotropic": 48.1, "principal_values": [47.8, 48.0, 48.5]}, {"atom": "O187", "isotope": "O-17", "isotropic": -26.7, "principal_values": [-33.4, -23.6, -23.2]}], "localised_orbitals": [{"eV": -0.4, "spin": "up", "filling": 1.0, "share_on_the_near_atoms": 0.89, "largest_shares": {"Hf266": 0.38, "Hf278": 0.25, "O184": 0.08}}, {"eV": 1.89, "spin": "down", "filling": 0.0, "share_on_the_near_atoms": 0.77, "largest_shares": {"Hf266": 0.32, "Hf278": 0.21, "O184": 0.07}}], "included_correction_for_periodic_images_eV": -0.05, "near_atoms_angstrom": {"Hf266": [-0.68, 1.99, -0.08], "O192": [1.51, 1.47, -0.2], "Hf278": [-2.36, -0.68, -0.54], "O155": [-0.96, 1.51, 1.79], "O157": [-2.18, -0.75, 1.41], "Si198": [2.69, 0.25, 0.09], "O280": [2.47, -1.03, -0.78], "O209": [0.67, -2.63, 0.9], "O235": [-1.23, -2.43, -0.93], "O184": [-2.54, 1.4, -0.61], "Si203": [-2.08, 0.49, 2.44], "O219": [-0.36, 2.53, -2.11], "Si181": [0.03, -3.29, -0.44], "O223": [2.9, -0.08, 1.62], "O226": [-1.98, -0.75, -2.6], "Si166": [2.69, 2.45, -0.94], "O159": [1.08, -3.42, -1.69], "O162": [3.86, 1.39, -0.46], "O187": [-1.54, 3.89, -0.31], "O186": [-4.49, -0.12, -0.35], "O191": [-3.72, -2.27, -1.29]}}, "change of HSE06's formation energy in a cell of twice the area, eV": 0.07, "higher_forms_without_the_electronic_search": {"HSE06": [{"eV_higher": 0.24, "net_spin_moment_mu_B": 1}], "r²SCAN": [{"eV_higher": 0.1, "net_spin_moment_mu_B": 1}]}}, {"charge": "0", "formation_energy_eV": {"HSE06": 5.2, "HISS": 5.59, "r²SCAN": 5.42}, "in_HSE06": {"net_spin_moment_mu_B": 0, "atoms": [{"atom": "Si198", "bonds_angstrom": {"O280": 1.615, "O192": 1.63, "O223": 1.631, "Si166": 2.355}, "bond_angles_degrees": [103.4, 106.0, 110.5, 111.3, 111.9, 113.9], "iao_charge": 1.37, "iao_charge_in_the_clean_stack": 1.77}, {"atom": "Hf266", "bonds_angstrom": {"O184": 1.93, "O192": 1.97, "O155": 1.976, "O187": 2.066, "O219": 2.171}, "iao_charge": 1.63, "iao_charge_in_the_clean_stack": 1.65}, {"atom": "Hf278", "bonds_angstrom": {"O157": 1.964, "O184": 2.017, "O235": 2.073, "O226": 2.089, "O191": 2.153, "O186": 2.154}, "iao_charge": 1.6, "iao_charge_in_the_clean_stack": 1.61}, {"atom": "Si166", "bonds_angstrom": {"O162": 1.589, "O240": 1.631, "O134": 1.645, "Si198": 2.355}, "bond_angles_degrees": [104.7, 106.1, 106.9, 107.3, 110.3, 120.7], "iao_charge": 1.32, "iao_charge_in_the_clean_stack": 1.78}, {"atom": "O192", "bonds_angstrom": {"Si198": 1.63, "Hf266": 1.97}, "bond_angles_degrees": [142.6], "iao_charge": -0.85, "iao_charge_in_the_clean_stack": -0.91}], "distances_across_the_defect_angstrom": {"Hf266–Hf278": 3.36, "Si198–Hf266": 3.41, "Si198–Hf278": 4.67}, "new_bonds_angstrom": {"Si166–Si198": 2.35}, "broken_bonds_angstrom": {"Si166–O192": 3.16}, "largest_move_of_a_host_atom_angstrom": {"within 5 Å": 1.67, "beyond": 0.3}, "included_correction_for_periodic_images_eV": 0.0, "near_atoms_angstrom": {"O192": [0.5, 0.62, 0.01], "Si198": [2.1, 0.29, 0.02], "Hf266": [-0.79, 2.1, 0.07], "Hf278": [-2.4, -0.79, -0.53], "O157": [-2.12, -0.67, 1.41], "O184": [-2.33, 1.22, -0.69], "O280": [2.42, -1.08, -0.77], "O209": [0.66, -2.6, 0.92], "O155": [-1.33, 1.76, 1.94], "O235": [-1.3, -2.52, -0.84], "O223": [2.67, 0.08, 1.54], "O226": [-1.87, -0.84, -2.55], "O219": [-0.36, 2.61, -2.0], "Si181": [0.03, -3.29, -0.41], "Si203": [-2.21, 0.52, 2.5], "Si166": [3.06, 2.21, -0.95], "O159": [1.04, -3.39, -1.69], "O240": [2.56, 2.22, -2.51], "O187": [-1.62, 3.97, -0.25], "O186": [-4.44, -0.13, -0.32], "O191": [-3.77, -2.25, -1.32], "O134": [2.69, 3.71, -0.39], "O162": [4.63, 2.0, -0.97]}}, "change of HSE06's formation energy in a cell of twice the area, eV": -0.19, "higher_forms_without_the_electronic_search": {"r²SCAN": [{"eV_higher": 0.83, "net_spin_moment_mu_B": 0}, {"eV_higher": 2.17, "net_spin_moment_mu_B": 0, "new_bonds_angstrom": {"O162–Si198": 1.72}}]}}], "to_add_to_HSE06's_formation_energies_eV": {"with O from amorphous SiO₂ that is in equilibrium with the element Si": -4.29}, "agreement_of_the_functionals": {"formation_energies_of_one_sign": "3 of 3"}, "run_times": ["r²SCAN relaxation in our DFT code, 17 runs (288 to 289 atoms): 156 to 1,175 s each on 16 vCPUs (AMD EPYC, AMD EPYC 9755, Intel Xeon, Intel Xeon 6975P-C).", "search of the defect's forms with the learned potential PET-MAD, 2 runs (288 atoms): 413 to 555 s each on 16 vCPUs (AMD EPYC).", "r²SCAN single point with a search for lower states in our DFT code, 4 runs (288 to 289 atoms): 184 to 454 s each on 32 vCPUs (AMD EPYC).", "r²SCAN rough single points on the proposed forms in our DFT code, 2 runs (288 atoms): 140 to 261 s each on 16 vCPUs (AMD EPYC, Intel Xeon).", "relaxations with a learned potential, and not DFT, 6 runs (288 atoms): 6 to 13 s each on one shared H100.", "HSE06 relaxation in our DFT code, 6 runs (288 to 289 atoms): 481 to 1,815 s each on 32 vCPUs (AMD EPYC, AMD EPYC 9755, Intel Xeon).", "HSE06 single point with a search for lower states in our DFT code, 5 runs (288 to 289 atoms): 74 to 241 s each on one H100.", "HISS single point with a search for lower states in our DFT code, 3 runs (288 atoms): 92 to 101 s each on one H100.", "HISS single point with a search for lower states in our DFT code (289 atoms): 100 s on one H200.", "TASK single point with a search for lower states in our DFT code, 3 runs (288 atoms): 20 to 22 s each on one H100.", "TASK single point with a search for lower states in our DFT code (289 atoms): 215 s on 32 vCPUs (AMD EPYC).", "r²SCAN relaxation in our DFT code (289 atoms): 20 s on one H100.", "HSE06 relaxation in our DFT code (578 atoms): 81 s on one H200.", "HSE06 relaxation in our DFT code, 3 runs (577 atoms): 71 to 159 s each on one H100."]}